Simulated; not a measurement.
{"formula": "Y2CoAuAl4", "space_group": "Amm2", "property": "plasma frequency and Fermi velocity", "method": {"name": "r²SCAN", "program": "The DFT code and BoltzTraP2 26.3.1", "known_error": "In our tests on 28 metals, its plasma frequencies missed the measured ones by 13% in the median and were mostly too high, most of all in the magnets Fe and FeSn, at 1.7 and 2.6 times the measured."}, "notes": ["BoltzTraP2 interpolated the bands from 228 irreducible k-points. The sums over the Fermi surface are at 300 K, without spin–orbit coupling. The plasma frequency is Drude's, unscreened. All electrons are taken to have one mean free path λ, which isn't calculated. Correlations that make electrons heavier are left out.", "The remaining notes are on the crystal's structure and ground state.", "r²SCAN puts the magnetic metals Cr, Fe and Co too low in energy beside many of their compounds, so one that has been made can seem unstable, most of all where that element is among its competing phases."], "structure": {"cell": {"a": 6.981, "b": 4.146, "c": 10.359}, "sites": [["Y", "2a", 0, 0, 0], ["Y", "2b", 0.5, 0, 0.1265], ["Co", "2a", 0, 0, 0.2717], ["Au", "2b", 0.5, 0, 0.8455], ["Al", "4c", 0.1833, 0, 0.7144], ["Al", "4c", 0.2889, 0, 0.4037]], "relaxed_in": "r²SCAN", "starting_structure": "a calculated one from the Open Quantum Materials Database"}, "values": {"plasma_frequency_eV": 3.6, "rms_fermi_velocity_1e5_m_per_s": 4.87, "resistivity_times_mean_free_path_1e-16_ohm_m2": 19.9, "lowest_plasma_frequency_eV": 2.43, "highest_plasma_frequency_eV": 4.57, "resistivity_times_mean_free_path_along_best_axis_1e-16_ohm_m2": 12.5, "resistivity_times_mean_free_path_along_worst_axis_1e-16_ohm_m2": 40.7}, "ground_state": {"method": "r²SCAN", "program": "dft", "energy_above_hull_meV_per_atom": 74, "magnetic_order": "none"}, "notes_on_the_results": {"notes": ["The plasma frequency is 4.57 eV along b, 3.47 along c and 2.43 along a, with a root mean square of 3.60. On their own k-mesh, these sums have 0.39 states per eV and atom at the Fermi level.", "The resistivity times λ is 12.5 × 10⁻¹⁶ Ω m² along b, 21.4 along c and 40.7 along a, with a harmonic mean of 19.9."]}, "run_times": {"this_property": ["r²SCAN single point with band energies (8 atoms, 288 k-points, bands at 102 k-points): 29 s on 4 vCPUs (AMD EPYC).", "r²SCAN single point with band energies, 2 runs (8 atoms, 288 k-points): 10 s (bands at 228 k-points) and 12 s (bands at 320 k-points) on 16 vCPUs (AMD EPYC).", "BoltzTraP2, band interpolation and Boltzmann transport, 2 runs (8 atoms, 4 bands): 5 s (102 irreducible k-points) and 5 s (228 irreducible k-points) on 4 vCPUs (AMD EPYC).", "Together these used 8.5 vCPU-minutes."]}}